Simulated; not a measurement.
{"step": "CH3CCH* → CH3CC* + H*", "face": "W(110)", "about": "Part of a network of reactions for the thermal atomic layer deposition of W on itself. The slab was cut from the crystal at rev-vdW-DF2's lattice (a = 3.172 Å), and is 6.7 Å thick, with its lowest 50% of atoms held. In rev-vdW-DF2's tests of this slab with Cl, CO and an adatom, a finer k-mesh than the energies' moved an energy of adsorption by up to 0.04 eV (2.1%), a wider cell (where the site was the same) by 0.010 eV (0.5%), and more held layers by 0.02 eV (0.8%), where the percentages are of those energies' mean size.", "method": "Plane-wave PAW DFT in our DFT code. rev-vdW-DF2 made the structures and vibrations, from starts that learned potentials proposed, and r²SCAN+rVV10, optB88-vdW and RPBE are single points on those structures. optB88-vdW is close kin to rev-vdW-DF2, so their agreement shows little, and RPBE has no dispersion, so it binds large fragments too weakly. A star marks what is adsorbed. Each fragment is alone in its cell on a clean face, where a film that grows is crowded and rough. Energies are electronic, with no zero-point energy unless they say so. The slab is W64, with its lowest 32 atoms held, in a cell of 1.14 nm² by 22.5 Å, with a dipole correction. Its k-mesh is 3×3 for structures and 3×3 for energies, which are extrapolated from a Gaussian smearing of 0.2 eV. Each energy had a search for lower electronic states. rev-vdW-DF2's also tested for a magnet, and the other methods have spin only where it found one. Wavenumbers are with the slab held still, so by the reduced mass the stretch of a bond to one of its atoms is too low, by up to about half where that atom is much the lighter. Reactants and products are each at their lowest found, and apart, from runs that aren't among those timed here. Free molecules and solids were relaxed in rev-vdW-DF2 too, in cells and meshes of their own, and each method has one cutoff for them and the slab. Atoms count as bonded within 1.22 times the sum of their covalent radii plus 0.1 Å, and hollows of different stacking aren't told apart.", "search": "The learned potential PET-MAD began 18 scans and 40 guesses with the bonds half made, and refined the lowest, which it also tried at 24 other places. Another learned potential climbed from 32 copies of the lowest tops. DFT tried 1 of the lowest paths, and a lower one may exist. Moves between sites and conformers are taken to be faster than the step. One calculator jumped between all these structures, which is the likely cause of any warning on its trajectory's energy.", "known_errors": ["Against 15 barriers of small molecules on Ru, Rh, Ir and NiAl, derived from measurements (three are those of functionals that match molecular beams, one of them RPBE), the mean absolute error was 0.41 eV (46% of the mean size) in rev-vdW-DF2, 0.50 (55%) in r²SCAN+rVV10, 0.35 (39%) in optB88-vdW and 0.16 (18%) in RPBE. On average rev-vdW-DF2 put the 7 from the gas 0.56 eV (77%) too low, the 5 splittings on the surface 0.29 eV (31%) too low and the 3 recombinations 0.28 eV (22%) too high. In rev-vdW-DF2, 29 differences between them of over 0.2 eV (0.87 on average) were 58% off, and 86% had the right sign. So rev-vdW-DF2 missed our pass mark (0.2 eV and 25%, with differences under 50% off and 85% right in sign). RPBE met it. Trends between faces are barely tested. No measured case had a halogen, a precursor or a large ligand, or was on Mo or a silicide.", "A random 162 steps were searched again on PET-MAD alone, about three times as hard and from another seed. In rev-vdW-DF2 its top was over 0.1 eV lower (about 14% of a typical barrier) in 24, and that much higher in 11. Only 10 of the lower ones were converged saddles that lead to the products, and those were at most 0.5 eV lower.", "As a test of the program alone, VASP made r²SCAN+rVV10 single points on the same structures for 1099 steps of smaller fragments without spin. Its barriers differed from our DFT code's by a mean 0.004 eV (0.6% of their mean size), and by at most 0.03."], "outcome": "The top is a saddle that was converged on DFT's forces, with a negative curvature along its mode. DFT relaxations from its two sides gave the structures before and after it. Those could stop at 0.05 eV/Å, so either may be a shelf and no true minimum.", "top_above_the_reactants_eV": {"rev-vdW-DF2": 1.12, "r²SCAN+rVV10": 1.2, "optB88-vdW": 1.15, "RPBE": 1.15, "range": "0.08 eV, 7% of their mean size (0.08 eV without RPBE)"}, "top_above_the_free_molecule_eV": {"rev-vdW-DF2": -3.29, "r²SCAN+rVV10": -3.71, "optB88-vdW": -3.08, "RPBE": -2.37, "range": "1.34 eV, 43% of their mean size (0.63 eV without RPBE)", "signs": "agree"}, "reaction_energy_eV": {"rev-vdW-DF2": -0.02, "r²SCAN+rVV10": -0.12, "optB88-vdW": 0.0, "RPBE": -0.02, "range": "0.12 eV, of values near zero (0.12 eV without RPBE)", "signs": "too near zero to tell"}, "rates": {"about": "By transition-state theory, at kT/h over the highest in free energy of the top and the two sides, with no tunnelling, diffusion or count of equivalent paths. Where two fragments meet, a constant is per site, and is to be multiplied by both coverages. The adsorbate's atoms vibrate harmonically on a rigid slab, with imaginary modes and those under 50 cm⁻¹ raised to that, which understates the entropy of what is loosely bound.", "°C": [200, 300, 400], "forward": {"rev-vdW-DF2_zero_point_change_to_the_top_eV": -0.16, "rev-vdW-DF2_prefactor_over_the_top_at_300_°C_per_s": "1.9e+13", "log10_rate_constant_per_s": {"rev-vdW-DF2": [2.9, 4.8, 6.1], "r²SCAN+rVV10": [2.2, 4.2, 5.6], "optB88-vdW": [2.6, 4.5, 5.9], "RPBE": [2.6, 4.5, 5.9], "range": [0.7, 0.6, 0.5], "range_without_RPBE": [0.7, 0.6, 0.5]}}, "backward": {"rev-vdW-DF2_zero_point_change_to_the_top_eV": -0.05, "rev-vdW-DF2_prefactor_over_the_top_at_300_°C_per_s": "2.0e+13", "log10_rate_constant_per_s": {"rev-vdW-DF2": [1.6, 3.7, 5.2], "r²SCAN+rVV10": [-0.3, 2.2, 3.9], "optB88-vdW": [1.6, 3.7, 5.2], "RPBE": [1.2, 3.4, 5.0], "range": [1.9, 1.5, 1.3], "range_without_RPBE": [1.9, 1.5, 1.3]}}, "from_the_gas": {"about": "Of an ideal gas that is trapped at every collision, and then either leaves or takes this step, on 15 sites a nm².", "collisions_per_site_and_s_at_10_Pa": [13000.0, 12000.0, 11000.0], "log10_chance_per_collision": {"rev-vdW-DF2": [0.0, 0.0, 0.0], "r²SCAN+rVV10": [0.0, 0.0, 0.0], "optB88-vdW": [0.0, 0.0, 0.0], "RPBE": [0.0, 0.0, 0.0], "range": [0.0, 0.0, 0.0], "range_without_RPBE": [0.0, 0.0, 0.0]}}}, "in_rev-vdW-DF2": {"apart": {"CH3CCH*": "C to 3 W (×2)", "CH3CC*": "C to 3 W (×2)", "H*": "H to 3 W"}, "along_the_path": {"before": {"eV_against_the_top_on_the_structures_mesh": -1.13, "parting_C1–H2_Å": 1.1, "bonded": "C to 3 W (×2)"}, "top": {"eV_against_the_top_on_the_structures_mesh": 0.0, "parting_C1–H2_Å": 1.67, "bonded": "C to 3 W (×2); H to 1 W"}, "after": {"eV_against_the_top_on_the_structures_mesh": -1.12, "parting_C1–H2_Å": 3.21, "bonded": "C to 3 W (×2); H to 3 W"}}, "at_the_top": {"bonds_to_the_slab_Å": {"C1–W(s)": [2.01, 2.18, 2.18], "H2–W(s)": [1.83], "C3–W(s)": [2.23, 2.37, 2.37]}, "own_bonds_Å": {"C1–C3": 1.4, "C3–C4": 1.51, "C4–H5": 1.1, "C4–H6": 1.1, "C4–H7": 1.1}, "bader_charge_e": -1.37, "bader_charges_e": {"C1": -0.82, "H2": -0.13, "C3": -0.52, "C4": 0.04, "H5": 0.03, "H6": 0.01, "H7": 0.03}, "work_function_eV": {"clean": 5.02, "with_it": 4.65}, "d_band_centre_of_the_bonded_atoms_when_clean_eV": 0.0, "largest_move_of_a_slab_atom_Å": 0.15, "wavenumbers_cm-1": "1047i 116 142 156 319 324 364 385 460 650 921 968 1031 1301 1345 1414 1417 1583 2921 2993 2994", "structure_Å": "C1 0.00 0.00 1.29; H2 1.25 -0.89 1.94; C3 -1.11 0.79 1.62; C4 -1.58 1.11 3.03; H5 -0.78 1.64 3.57; H6 -2.47 1.75 3.03; H7 -1.82 0.18 3.57; W(s) -1.52 -0.90 0.02; W(s) 1.33 -0.94 0.11; W(s) 0.35 1.73 0.02; W(s) -2.43 1.72 0.07"}}, "notes": ["No barrier was sought between the gas and its adsorbed state."], "run_times": ["a search for a fragment's poses with the learned potential PET-MAD (71 atoms): 207 s on 16 vCPUs (AMD EPYC).", "a search for a step's saddles with the learned potential PET-MAD (71 atoms): 301 s on 16 vCPUs (AMD EPYC).", "rev-vdW-DF2 search for a saddle and its ends in our DFT code, with the learned potential PET-MAD choosing the steps (71 atoms): 1,795 s on 16 vCPUs (Intel Xeon).", "rev-vdW-DF2 relaxation of a slab in our DFT code (64 atoms): 78 s on 16 vCPUs (Intel Xeon).", "rev-vdW-DF2 single point on a slab in our DFT code, with a search for lower electronic states, 3 runs (64 to 71 atoms): 35 to 337 s each on 16 vCPUs (AMD EPYC).", "r²SCAN+rVV10 single point on a slab in our DFT code, with a search for lower electronic states, 2 runs (64 to 71 atoms): 196 to 472 s each on 16 vCPUs (Intel Xeon).", "optB88-vdW single point on a slab in our DFT code, with a search for lower electronic states, 2 runs (64 to 71 atoms): 75 to 161 s each on 16 vCPUs (AMD EPYC, Intel Xeon).", "RPBE single point on a slab in our DFT code, with a search for lower electronic states, 2 runs (64 to 71 atoms): 36 to 41 s each on 16 vCPUs (AMD EPYC).", "searches for saddles and their ends with a learned potential, and not DFT (71 atoms): 19 s on one shared H100.", "rev-vdW-DF2 force constants of an adsorbate by finite differences in our DFT code, 2 runs (71 atoms): 650 to 1,403 s each on 16 vCPUs (Intel Xeon)."]}